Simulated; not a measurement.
{"formula": "C6H9NO4", "space_group": "P2_12_12_1", "property": "band gap", "method": {"name": "HSE06, without phonons or spin–orbit coupling, but for the values that name the coupling", "program": "dft", "known_error": "In our tests on crystals of molecules or rare-gas atoms, HSE06's gap was 2 to 4.6 eV narrower than our G₀W₀'s and 3.8 narrower than one measured band gap, though 0.3 above one edge of absorption."}, "notes": ["HSE06's band edges were sought on its k-mesh, at points where the ground state's bands lie at or near their edges, and where its own levels pointed to a narrower gap. So a place that symmetry doesn't fix is usually taken from those bands, and is only rough.", "Coordinates of k are in the reciprocal axes of the conventional cell."], "structure": {"cell": {"a": 5.898, "b": 10.435, "c": 10.351}, "sites": [["C", "4a", 0.0095, 0.0499, 0.1885], ["C", "4a", 0.0285, 0.4271, 0.3905], ["C", "4a", 0.0958, 0.4692, 0.5282], ["C", "4a", 0.1677, 0.4792, 0.9969], ["C", "4a", 0.1826, 0.3524, 0.9267], ["C", "4a", 0.2452, 0.3583, 0.3487], ["H", "4a", 0.0181, 0.3311, 0.883], ["H", "4a", 0.0553, 0.471, 0.0799], ["H", "4a", 0.1467, 0.0236, 0.855], ["H", "4a", 0.1073, 0.384, 0.5898], ["H", "4a", 0.1311, 0.7195, 0.265], ["H", "4a", 0.2222, 0.2751, 0.9944], ["H", "4a", 0.2014, 0.1137, 0.6079], ["H", "4a", 0.2232, 0.6405, 0.7446], ["H", "4a", 0.2369, 0.2594, 0.3828], ["O", "4a", 0.0453, 0.0636, 0.9186], ["O", "4a", 0.0739, 0.5744, 0.9123], ["O", "4a", 0.1529, 0.8419, 0.1203], ["O", "4a", 0.1718, 0.0611, 0.2636], ["N", "4a", 0.1448, 0.6428, 0.3258]], "relaxed_in": "r²SCAN+rVV10", "starting_structure": "a measured one from the Crystallography Open Database"}, "values": {"band_gap_eV": 6.1, "gap_type": "indirect", "valence_top_at": "Γ", "conduction_bottom_at": "zone-boundary point k = (0.5, 0, 0)", "least_direct_gap_eV": 6.18, "least_direct_gap_at": "near k = (0.4, 0, 0)", "band_gap_with_spin_orbit_eV": 6.1}, "ground_state": {"method": "r²SCAN+rVV10", "program": "dft", "energy_above_hull_meV_per_atom": 221, "band_gap_eV": 4.81, "magnetic_order": "none"}, "notes_on_the_results": {"notes": ["Spin–orbit coupling doesn't change the gap in r²SCAN on this structure, and so is taken not to change HSE06's.", "The remaining notes are on the crystal's structure and ground state.", "Its volume ends 6% smaller than in the measured structure from which it began. The calculation leaves out thermal and zero-point expansion."]}, "run_times": {"this_property": ["HSE06 single point with band energies (80 atoms, 8 k-points, bands at 5 k-points): 49 s on 16 vCPUs (AMD EPYC).", "r²SCAN single point, 2 runs (80 atoms): 13 s (16 k-points) and 25 s (60 k-points) on 16 vCPUs.", "r²SCAN single point with band energies, 2 runs (80 atoms, 16 k-points): 23 s (bands at 25 k-points) and 43 s (bands at 54 k-points) on 16 vCPUs (AMD EPYC).", "r²SCAN+SOC single point with band energies (80 atoms, 16 k-points, with a search for the band edges over many further k-points): 3.2 min on 16 vCPUs (AMD EPYC).", "Together these used 92 vCPU-minutes.", "Of these, the runs added for a study of the band edges with spin–orbit coupling (methods run: r²SCAN, r²SCAN+SOC) used 79 vCPU-minutes.", "A calculation may also rest on runs that weren't added for it."]}}